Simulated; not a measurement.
{"formula": "Ho5Zr3Ni16As12", "space_group": "P-62m", "property": "orbital make-up of the electronic states", "method": {"name": "r²SCAN, with Löwdin's projections of the states", "program": "our DFT code", "known_error": "In our tests on 61 crystals, our DFT code and VASP agreed within 0.05 eV on a centre and 1 point on a share nine times in ten, but another choice of orbitals often changes a share by 10 to 60% of itself, and typically moves a centre by 0.1 eV, or by 0.3 for an early metal's d and 0.7 for a metal's p."}, "notes": ["Our DFT code projects the states on free atoms' orbitals, made orthogonal by Löwdin's method, and our own script averages over energy, so counts and shares are approximate.", "A shell's centre is the mean energy of the middle 80% of its filled states, over all its element's atoms, and its marks are the means around their 10% and 90% points. Its count includes its share of the bonds, so a formally empty shell has one too.", "Energies are from the Fermi level, and states are counted down to −12 eV, or −17 for Ho 5d, Zr 4d, As 4s and As 4p. A shell may have gaps between its marks, so its centre is a mean and needn't be a level. Weight in a distant band can pull a mark far out, and the centre too.", "Densities of states are of both spins, and are converged to about 5%, except beside narrow peaks and in dips. Those at the Fermi level are averaged over about 0.1 eV, so beside a steep edge they take in its tail.", "The rest of the states lies in shells that aren't named, such as most elements' outer s, or in no orbital, as between the atoms. Most metals' empty p shells aren't projected on, so their neighbours' counts and shares take in part of that weight.", "The d shell of Ho is wide enough to take in part of the neighbours' states, so its weight in the filled states and at the Fermi level can be too high.", "The remaining notes are on the crystal's structure and ground state.", "Ho is calculated as trivalent, with its 4f electrons held in the core, so their moment and levels are left out. Its PAW file is pslibrary's, regenerated with an added f projector that was set by agreement with VASP."], "values": {"filled_shells": {"Ho 5d": {"electrons_per_atom": 2.3, "centre_eV": null, "lower_mark_eV": null, "upper_mark_eV": -0.6}, "Zr 4d": {"electrons_per_atom": 3.3, "centre_eV": -3.14, "lower_mark_eV": null, "upper_mark_eV": -0.6}, "Ni 3d": {"electrons_per_atom": 8.9, "centre_eV": -2.12, "lower_mark_eV": -3.9, "upper_mark_eV": -0.8}, "As 4s": {"electrons_per_atom": 1.5, "centre_eV": -12.46, "lower_mark_eV": -13.2, "upper_mark_eV": -9.5}, "As 4p": {"electrons_per_atom": 3.9, "centre_eV": -4.74, "lower_mark_eV": -6.6, "upper_mark_eV": -1.8}}, "states_at_the_fermi_level_per_eV_per_atom": 0.49, "mean_states_per_eV_per_atom_in_ranges_from_the_fermi_level": {"−1.5 to 0 eV": 0.84, "−0.3 to 0 eV": 0.46, "0 to 0.3 eV": 0.52, "0 to 1.5 eV": 0.34}, "shares_at_the_fermi_level_percent": {"Ni 3d": 57, "As 4p": 18, "Zr 4d": 11, "Ho 5d": 9, "As 4s": 1, "the rest": 4}, "states_at_the_fermi_level_per_eV_per_atom_of_its_element": {"Ho 5d": 0.3, "Zr 4d": 0.68, "Ni 3d": 0.64, "As 4s": 0.013, "As 4p": 0.26}}, "structure": {"cell": {"a": 12.653, "c": 3.897}, "sites": [["Ho", "2c", "1/3", "2/3", 0], ["Ho", "3g", 0.1849, 0, 0.5], ["Zr", "3f", 0.5661, 0, 0], ["Ni", "1a", 0, 0, 0], ["Ni", "3g", 0.7248, 0, 0.5], ["Ni", "6j", 0.1843, 0.8079, 0], ["Ni", "6k", 0.1207, 0.485, 0.5], ["As", "3f", 0.3568, 0, 0], ["As", "3f", 0.8223, 0, 0], ["As", "6k", 0.1737, 0.6954, 0.5]], "relaxed_in": "r²SCAN", "starting_structure": "a calculated one from the Materials Project"}, "ground_state": {"method": "r²SCAN", "program": "our DFT code", "energy_above_hull_meV_per_atom": 0, "magnetic_order_without_4f_moments": "none"}, "notes_on_the_results": {"notes": ["Part of Ho 5d lies far down, among the s bands, which pull its lower mark down to −9.7 eV, and can pull its centre too, which comes out at −3.29 eV, so neither is given as a value.", "Part of Zr 4d lies far down, among the s bands, which pull its lower mark down to −8.1 eV, so that isn't given as a value.", "Within 1.5 eV of the Fermi level the density of states, per eV and atom and averaged over about 0.1 eV, is highest (1.76) at the lower end of that range. Within 1.5 eV of the Fermi level it is lowest (0.18) at +0.70 eV."]}, "run_times": {"this_property": ["Our DFT code, r²SCAN single point with density of states (36 atoms, 144 k-points, 612-point k-mesh for the density of states): 9.7 min on 16 vCPUs (Intel Xeon)."]}}